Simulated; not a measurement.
{"formula": "RbCoF3", "space_group": "Pm-3m", "property": "the electronic and static permittivities, Born charges and optical vibrations at Γ", "method": {"name": "the dielectric response, starting from the crystal as relaxed in PBE+D3", "program": "our DFT code", "run_in": "PBE+D3", "as_run": ["Our DFT code calculated the response to a field and the vibrations at Γ by perturbation theory in PBE+D3, for the relaxed crystal, in its magnetic order and averaged over that order's domains."], "by_quantity": ["birefringence: PBE+D3, of the electrons alone, at long wavelengths; in size", "refractive index: PBE+D3, of the electrons alone, at long wavelengths"], "in_general": "Perturbation theory gives the electronic permittivity and, except in most magnets, the Born charges. Where it can't take the ground state's functional, another stands in. Harmonic vibrations give the ions' part. Against measurements, r²SCAN's electronic permittivity was typically 5% off (HSE06's 2%), at worst 31% high or 66% low, and the top frequency 3%. Across 120 crystals, r²SCAN's static permittivity was typically 4% off below 20, and 21% above. Our DFT code gives the electrons' response and force constants. A repeat uses VASP. Our own scripts take slopes where runs give only forces or Berry phases, impose symmetry and sum rules, find the modes, and apply Gonze and Lee's formulas.", "caveats": ["In our tests r²SCAN's ε∞ was 7% above measurement in GaAs, but 29% in Cu₂O, whose band edge has d states."]}, "notes": ["Our DFT code calculated the response to a field and the vibrations at Γ by perturbation theory in PBE+D3, for the relaxed crystal, in its magnetic order and averaged over that order's domains."], "caution": "Some of these results are doubtful; see the notes after them.", "values": {"electronic_permittivity": 3.13, "static_permittivity": 7.9, "refractive_index": 1.768, "birefringence": 0, "lowest_optical_vibration_at_Γ_in_cm⁻¹": 118, "highest_vibration_at_Γ_without_the_longitudinal_shift_in_cm⁻¹": 350, "highest_vibration_at_Γ_with_the_longitudinal_shift_in_cm⁻¹": 431}, "structure": {"cell": {"a": 4.145}, "sites": [["Rb", "1a", 0, 0, 0], ["Co", "1b", 0.5, 0.5, 0.5], ["F", "3c", 0, 0.5, 0.5]], "relaxed_in": "PBE+D3", "starting_structure": "a calculated one from the Materials Cloud three-dimensional crystals database, as copied in the data set Massive Atomic Diversity"}, "notes_on_the_results": {"notes": ["Electronic permittivity ε∞, with the ions held: 3.13. Well below the gap and above the vibrations, the mean gives a refractive index of 1.768. In PBE+D3, whose gaps are usually too narrow, the least direct gap is only 0.72 eV, so the index and the figures that follow from it may be too large. In our tests r²SCAN's ε∞ was 7% above measurement in GaAs, but 29% in Cu₂O, whose band edge has d states.", "Born charges in e, as means over directions: Rb +1.28, Co +2.41, F −1.23 (principal values −1.96, −0.86 and −0.86).", "Static permittivity, with the ions free and the cell held: 7.89. Of the 4.76 that the ions add to the mean, 2.71 comes from the vibration at 216 cm⁻¹ (kinetic energy 68% F and 31% Co), 1.11 from that at 350 cm⁻¹ (89% F and 11% Co) and 0.94 from that at 118 cm⁻¹ (57% Rb, 28% Co and 15% F). The polar vibrations' mean frequency, weighted by what each adds and taken over inverse squares, is 188 cm⁻¹.", "Optical vibrations at Γ, without the longitudinal shift, in cm⁻¹: 118* (×3), 186 (×3), 216* (×3), 350* (×3). Those marked * are infrared-active. The lowest one's kinetic energy is 57% Rb, 28% Co and 15% F, and the highest one's 89% F and 11% Co. With the field that a long polar wave brings, the highest frequency in any direction is 431 cm⁻¹, and that vibration's kinetic energy is 76% F and 22% Co."], "on_the_method": {"caveats": ["In PBE+D3, whose gaps are usually too narrow, the least direct gap is only 0.72 eV, so the index and the figures that follow from it may be too large."]}}, "run_times": {"this_calculation": ["Our DFT code, PBE+D3 DFPT Γ-point phonons, permittivity and Born charges with their ground state (10 atoms, 320 k-points, 384-point k-mesh for the field's response in a reduced basis, spin-polarised): 5.3 min on 16 vCPUs (Intel Xeon)."]}}